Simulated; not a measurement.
{"property": "segregation of a dopant, solute or vacancy to a planar fault", "host": "Pt", "host_structure": "fcc", "fault": "coherent twin boundary on (1 1 1)", "guest": "Cu on a site of Pt", "series": ["Guests on sites of Pt at the coherent twin boundary on (1 1 1) in fcc Pt"], "definition": "A segregation energy is that of the cell with the guest at a site, less that with it at the reference, 9.1 Å from the fault's middle. A negative one means that the fault binds the guest.", "method": "r²SCAN, with plane waves and PAW, in a fixed periodic cell of 192 sites, in which the faults lie 18 Å apart and the guest 9.7 Å from its images. The learned potential PET-MAD, which knows no charge, relaxed 15 starts, with the guest or its neighbours pushed off each site. r²SCAN relaxed every atom, from each ideal site, keeping each start's symmetry. The plane waves faded out smoothly about a cutoff of 570 eV, with Gaussian smearing of 0.2 eV, and energies are taken to zero width. It was relaxed on 4×4×1 k-points, and its energy is on 7×7×2. The DFT code's search for lower electronic states ran on each final structure, on the coarser mesh, and included magnetic ones. PBEsol and RPBE repeated the main sites as single points on r²SCAN's structures, at 360 and 360 eV. The structures were scaled by 0.994 for PBEsol and 1.013 for RPBE, which brings the pure host to that functional's own volume. There is no spin–orbit coupling, and no vibration or temperature. Neighbours are listed out to 3.40 Å, or to 1.22 times the nearest one's distance if that is more.", "known_errors": "No segregation energy has been checked directly. The changes that they imply in an intrinsic fault's energy missed their check against four measured alloys of Cu and Ag, with 5 to 10% of solute: all fell, as measured, but the median error was 75% (8 mJ/m²), and the three of Cu fell too far. Wider or longer cells, or denser k-meshes, moved the energies of ten substitutional solutes in nonmagnetic elemental metals by 0.005 eV (5%) on average, and at most by 0.02. Larger cells weren't tried in compounds. A search with three times the starts and no symmetry changed one of 13 cases drawn at random, none of them an interstitial, by over 0.01 eV. That was Ni in TiN, by 0.06, which can leave its site in several directions. A metal's expansion is an estimate, corrected by the finer mesh's stress and a guessed stiffness, and can differ by 0.05 Å from its relaxed structure's.", "segregation_energy_on_the_site_nearest_the_fault's_middle_eV": {"r2SCAN": 0.045, "PBEsol": 0.03, "RPBE": 0.028}, "agreement": "The methods agree on the sign. They span 0.017, or 50% of their mean size.", "lowest_site_near_the_fault": {"height_ang": -4.57, "segregation_energy_eV": {"r2SCAN": -0.016, "PBEsol": -0.012, "RPBE": -0.012}}, "sites": [{"height_ang": 0.0, "segregation_energy_eV": {"r2SCAN": 0.045, "PBEsol": 0.03, "RPBE": 0.028}, "r2SCAN": {"without_the_guest": {"stacking": "hexagonal", "neighbours_ang": "6 Pt at 2.787, 6 Pt at 2.808", "bader_charge_e": -0.01}, "neighbours_ang": "12 Pt at 2.752", "move_off_the_site_ang": 0.0, "bader_charge_e": 0.48, "segregation_on_the_coarser_mesh_eV": 0.041}}, {"height_ang": -2.3, "segregation_energy_eV": {"r2SCAN": -0.002, "PBEsol": -0.004, "RPBE": -0.006}, "r2SCAN": {"without_the_guest": {"stacking": "cubic", "neighbours_ang": "9 Pt at 2.786, 3 Pt at 2.808", "bader_charge_e": 0.0}, "neighbours_ang": "9 Pt at 2.749, 3 Pt at 2.756", "move_off_the_site_ang": 0.02, "bader_charge_e": 0.49, "segregation_on_the_coarser_mesh_eV": -0.003}}, {"height_ang": -4.57, "segregation_energy_eV": {"r2SCAN": -0.016, "PBEsol": -0.012, "RPBE": -0.012}, "r2SCAN": {"without_the_guest": {"stacking": "cubic", "neighbours_ang": "12 Pt at 2.786", "bader_charge_e": 0.0}, "neighbours_ang": "6 Pt at 2.738, 6 Pt at 2.750", "move_off_the_site_ang": 0.0, "bader_charge_e": 0.49, "segregation_on_the_coarser_mesh_eV": -0.021}}, {"height_ang": -6.85, "segregation_energy_eV": {"r2SCAN": -0.001}, "r2SCAN": {"without_the_guest": {"stacking": "cubic", "neighbours_ang": "12 Pt at 2.787", "bader_charge_e": 0.0}, "neighbours_ang": "6 Pt at 2.740, 6 Pt at 2.750", "move_off_the_site_ang": 0.0, "bader_charge_e": 0.48, "segregation_on_the_coarser_mesh_eV": -0.002}}, {"height_ang": -9.12, "role": "the reference", "stands_at_eV": 0.0, "r2SCAN": {"without_the_guest": {"stacking": "cubic", "neighbours_ang": "12 Pt at 2.787", "bader_charge_e": 0.0}, "neighbours_ang": "6 Pt at 2.740, 6 Pt at 2.750", "move_off_the_site_ang": 0.0, "bader_charge_e": 0.48}}], "change_in_the_fault's_energy_for_each_percent_of_those_sites_mJ_per_m2": {"about": "It's an estimate for dilute guests spread at random, with no segregation. One part sums the energies on the 5 atomic planes of Pt nearest the fault, and is uncertain by about 0.6, from the reference alone. The other is from the fault's own stress, as each per cent changes the lattice by −0.071%, taken as alike along all axes.", "r2SCAN": -1.2, "its_parts": {"from_the_sites": 0.2, "from_the_lattice": -1.4}}, "relaxation_volume_at_the_reference_from_the_cell's_pressure_r2SCAN_ang3": -3.3, "clean_fault_r2SCAN": {"energy_mJ_per_m2": 163, "expansion_along_the_normal_ang": 0.04, "volume_for_each_site_ang3": 15.34}, "perfect_crystal_r2SCAN": {"space_group": "Fm-3m (225)", "unstrained_cell_to_which_the_indices_refer": {"a_ang": 3.942, "b_ang": 3.942, "c_ang": 3.942, "alpha": 90.0, "beta": 90.0, "gamma": 90.0}, "bulk_modulus_at_fixed_shape_and_sites_GPa": 271}, "structures_r2SCAN": {"about": "The atoms are those nearest the guest, in Å from it, with z along the fault's normal.", "cell_ang": [[8.361, -4.827, 0.0], [0.0, 9.655, 0.0], [0.0, 0.0, 36.49]], "at_a_height_of_0.0_ang": ["Cu 0.000 0.000 0.000", "Pt 1.367 2.386 0.000", "Pt 2.750 -0.009 0.000", "Pt -1.383 -2.377 0.000", "Pt 1.383 -2.377 0.000", "Pt -2.750 -0.009 0.000", "Pt -1.367 2.386 0.000", "Pt -1.375 0.794 -2.251", "Pt -1.375 0.794 2.251", "Pt 0.000 -1.587 -2.251", "Pt 0.000 -1.587 2.251", "Pt 1.375 0.794 -2.251", "Pt 1.375 0.794 2.251", "Pt -2.803 -1.618 -2.291", "Pt -2.803 -1.618 2.291", "Pt 2.803 -1.618 -2.291", "Pt 2.803 -1.618 2.291", "Pt 0.000 3.236 -2.291", "Pt 0.000 3.236 2.291", "Pt -1.393 -0.804 -4.536", "Pt -1.393 -0.804 4.536", "Pt 0.000 1.608 -4.536", "Pt 0.000 1.608 4.536", "Pt 1.393 -0.804 -4.536", "Pt 1.393 -0.804 4.536", "Pt 4.169 2.407 0.000", "Pt 0.000 -4.814 0.000", "Pt -4.169 2.407 0.000", "Pt 4.166 0.792 -2.293", "Pt 4.166 0.792 2.293"], "at_the_reference": ["Cu 0.000 0.000 0.000", "Pt 1.373 0.793 -2.235", "Pt -1.373 -0.793 2.235", "Pt 1.373 -0.793 2.235", "Pt 0.000 -1.586 -2.235", "Pt 0.000 1.586 2.235", "Pt -1.373 0.793 -2.235", "Pt 1.375 2.382 0.000", "Pt 2.750 0.000 0.000", "Pt -1.375 -2.382 0.000", "Pt 1.375 -2.382 0.000", "Pt -2.750 0.000 0.000", "Pt -1.375 2.382 0.000", "Pt 2.800 1.616 2.266", "Pt -2.800 -1.616 -2.266", "Pt 0.000 -3.233 2.266", "Pt 2.800 -1.616 -2.266", "Pt -2.800 1.616 2.266", "Pt 0.000 3.233 -2.266", "Pt 1.392 0.804 4.519", "Pt -1.392 -0.804 -4.519", "Pt 0.000 -1.608 4.519", "Pt 1.392 -0.804 -4.519", "Pt -1.392 0.804 4.519", "Pt 0.000 1.608 -4.519", "Pt -4.165 -0.792 2.264", "Pt 2.769 3.211 -2.264", "Pt -2.769 -3.211 2.264", "Pt 4.165 0.792 -2.264", "Pt -1.396 -4.003 -2.264"]}, "run_times": ["r²SCAN relaxation of the perfect crystal, in the DFT code (1 atoms): 16 s on 8 vCPUs (AMD EPYC).", "r²SCAN relaxation of a fault, with single points of it and of the perfect crystal, in the DFT code, in which at least one calculation stopped for want of memory (16 atoms): 1,510 s on 16 vCPUs (Intel Xeon).", "a search of a guest's sites and forms on the learned potential PET-MAD (192 atoms): 68 s on 16 vCPUs (AMD EPYC).", "r²SCAN runs of the wide cell without a guest, in the DFT code (192 atoms): 183 s on 16 vCPUs (Intel Xeon).", "r²SCAN runs of the wide cell without a guest, in the DFT code (192 atoms): 38 s on one H100.", "r²SCAN relaxation and single point of a guest at one site, in the DFT code, 4 runs (192 atoms): 1,561 to 3,306 s each on 32 vCPUs (AMD EPYC, AMD EPYC 9755).", "r²SCAN relaxation and single point of a guest at one site, in the DFT code (192 atoms): 105 s on one H100.", "PBEsol search for the perfect crystal's volume, in the DFT code (1 atoms): 5 s on 8 vCPUs (AMD EPYC).", "PBEsol single points on r²SCAN's structures, in the DFT code, 4 runs (192 atoms): 697 to 2,010 s each on 16 vCPUs (AMD EPYC 9755, Intel Xeon, Intel Xeon 6975P-C).", "RPBE search for the perfect crystal's volume, in the DFT code (1 atoms): 5 s on 8 vCPUs (AMD EPYC).", "RPBE single points on r²SCAN's structures, in the DFT code, 4 runs (192 atoms): 653 to 2,602 s each on 16 vCPUs (Intel Xeon)."]}